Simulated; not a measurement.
{"formula": "ScTi3S6", "space_group": "P-1", "property": "magnetic ground state among collinear orders", "method": {"name": "r²SCAN", "program": "dft", "known_error": "On metals with no moment on V to Ni or in an f shell in our tests, it told rightly whether a magnet has a net moment or is an antiferromagnet in 4 of 7, gave moments to 7 of 18 that have no magnetic order, and made weak magnets' moments several times too large. Its competing phases and elements may have used any of our builds. Put on one zero, their energies agreed within 0.13 meV per atom in nine of ten, but about one magnetic run in fifty ended in another state."}, "notes": ["The moments are spins alone, and a site's is that within a sphere whose radius is about 0.4 of its atom's shortest bond.", "A label such as Ti1 counts that element's sites, in the structure's order."], "caution": "Some of these results are doubtful; see the notes after them.", "structure": {"cell": {"a": 5.995, "b": 6.013, "c": 7.017, "alpha": 65.45, "beta": 65.17, "gamma": 60.19}, "sites": [["Sc", "1a", 0, 0, 0], ["Ti", "1h", 0.5, 0.5, 0.5], ["Ti", "2i", 0.1605, 0.1911, 0.4892], ["S", "2i", 0.0909, 0.4174, 0.742], ["S", "2i", 0.2401, 0.9074, 0.2702], ["S", "2i", 0.4183, 0.762, 0.732]], "relaxed_in": "r²SCAN", "starting_structure": "a calculated one from the Open Quantum Materials Database"}, "values": {"magnetic_order": "antiferromagnetic", "kind_of_order_is_decided_in_this_method": true, "net_moment_μB_per_formula_unit": 0.0, "site_moments_μB": {"Ti1": [0.64, -0.64], "Ti2": [0.54, -0.54]}, "list_of_orders": [{"order": "parallel spins (0.5 μB on Ti)", "energy_meV_per_magnetic_atom": 0}, {"order": "the ground state's order (spins opposed in 4/9 of the Ti–Ti pairs at 3.45 Å, 2/3 at 5.98 Å and none at 6.10 Å)", "energy_meV_per_magnetic_atom": 0.6}, {"order": "spins opposed in none of the Ti–Ti pairs at 3.45 Å, none at 5.98 Å and all at 6.10 Å (0.4 μB on Ti)", "energy_meV_per_magnetic_atom": 0.8}, {"order": "spins opposed in 2/3 of the Ti–Ti pairs at 5.98 Å (0.5 μB on only 1/3 of the Ti)", "energy_meV_per_magnetic_atom": 3.1}]}, "ground_state": {"method": "r²SCAN", "program": "dft", "energy_above_hull_meV_per_atom": 29}, "notes_on_the_results": {"notes": ["By their coarse meshes of k-points, the list's energies can be several meV off.", "The crystal's relaxation began in space group R-3 with 10 atoms in the primitive cell, and didn't keep that symmetry.", "Spins are parallel out to 3.41 Å, and opposed in all of the Ti2–Ti2 pairs at 3.58 Å and in all of the Ti1–Ti2 pairs at 3.59 Å. The spins form (010) layers 1.6 to 1.9 Å apart, three up and three down. DFT often gives a metal weak moments that the real one lacks, so this one's may not be real.", "This is the lowest state found from 11 collinear starts. The list's distances and energies, per Ti, are from rougher runs with fewer k-points, on the structure relaxed from parallel spins. With the two compared states relaxed and with the full k-points, this state lies 15.5 meV per Ti below parallel spins. The list leaves out the state without moments, which lies at +7.6.", "This order ends lower than in the list, after a relaxation that shifts atoms by up to 0.11 Å.", "The ground state's bands, in r²SCAN, touch or overlap only slightly, and that functional can close a real gap."]}}